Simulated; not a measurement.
{"formula": "TlBaBr3", "space_group": "Cmcm", "property": "spin–orbit splittings at the band edges", "method": {"name": "r²SCAN with spin–orbit coupling", "program": "dft", "known_error": "In our tests on 11 semiconductors with no atom heavier than tellurium, r²SCAN's split-off energies were typically 5% under the measured ones (in Carrier and Wei, arXiv:cond-mat/0403409), while its gaps are usually too narrow, and its spin splittings have had only one test against measurement (Sakano et al., arXiv:1205.3005)."}, "notes": ["The bands, and so the gap, were made self-consistent with spin–orbit coupling, with no atom moved.", "The crystal has an inversion, which with time reversal keeps every level twofold, so no band's spins are split.", "Coordinates of k are in the reciprocal axes of the conventional cell.", "The remaining notes are on the crystal's structure and ground state.", "Without spin–orbit coupling, the gap in r²SCAN+rVV10 of a halide of Tl or Pb is typically about 10% too narrow.", "With spin–orbit coupling a gap in r²SCAN+rVV10 is usually too narrow, so it needn't be nearer the real one than the gap without."], "values": {"r²SCAN_gap_without_the_coupling_eV": 3.96, "r²SCAN_gap_with_the_coupling_eV": 3.7, "valence_top_at": "Γ", "conduction_bottom_at": "zone-boundary point k = (0, 1, 0)", "valence_spin_splitting_meV": 0, "valence_spin_splitting_coefficient_α_eV_Å": 0, "conduction_spin_splitting_meV": 0, "conduction_spin_splitting_coefficient_α_eV_Å": 0}, "structure": {"cell": {"a": 4.656, "b": 14.193, "c": 11.453}, "sites": [["Tl", "4c", 0, 0.2466, 0.25], ["Ba", "4a", 0, 0, 0], ["Br", "4c", 0, 0.906, 0.25], ["Br", "8f", 0, 0.3541, 0.5635]], "relaxed_in": "r²SCAN+rVV10", "starting_structure": "a calculated one from the Alexandria database"}, "ground_state": {"method": "r²SCAN+rVV10", "program": "dft", "energy_above_hull_meV_per_atom": 87, "magnetic_order": "none"}, "notes_on_the_results": {"notes": ["Without the coupling, neither edge is a threefold level that lies clear of the other bands, so no split-off energy is given."]}, "run_times": {"this_property": ["r²SCAN single point, 2 runs (10 atoms): 8 s (24 k-points) and 13 s (96 k-points) on 4 vCPUs (Intel Xeon).", "r²SCAN single point with band energies (10 atoms, 24 k-points, bands at 62 k-points): 10 s on 16 vCPUs (Intel Xeon).", "r²SCAN single point with band energies, 2 runs (10 atoms, 24 k-points): 9 s (bands at 8 k-points) and 12 s (bands at 17 k-points) on 4 vCPUs (Intel Xeon).", "r²SCAN+SOC single point with band energies (10 atoms, 24 k-points, with a search for the band edges over many further k-points): 18 s on 16 vCPUs (Intel Xeon).", "Together these used 10 vCPU-minutes."]}}